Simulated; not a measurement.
{"formula": "Cs2Na3TlI6", "space_group": "C2/m", "property": "relaxed structure and formation energy", "method": {"name": "r²SCAN+rVV10", "program": "our DFT code"}, "notes": ["A learned potential took the relaxation's first steps, and DFT finished it. No distortion of lower symmetry was looked for, except any that an order of spins or orbitals brings, so the crystal may be unstable against one.", "The values with spin–orbit coupling rest on a further run, with no atom moved. All the others leave it out. In our tests on six compounds, our DFT code and VASP differed by 0.01 eV per atom on average in the coupling's effect on the formation energy.", "The hull is built from a list of measured and predicted phases of these elements, in the same method. Most of those were relaxed by a learned potential and then loosely by DFT, which in a few left the potential's cell as it was.", "Without spin–orbit coupling, which lowers free atoms of Tl, Pb, Bi and Po, the cohesive energy is too high.", "A label such as Na1 counts that element's sites, in the structure's order.", "The formation energy is relative to bcc Cs, bcc Na, hcp Tl and solid I₂.", "Our list of phases has no other structure of this formula, so none was compared.", "Without spin–orbit coupling, the gap in r²SCAN+rVV10 of a halide of Tl or Pb is typically about 10% too narrow.", "With spin–orbit coupling a gap in r²SCAN+rVV10 is usually too narrow, so it needn't be nearer the real one than the gap without."], "structure": {"cell": {"a": 21.598, "b": 4.773, "c": 10.011, "beta": 106.71}, "sites": [["Cs", "4i", 0.3336, 0, 0.1682], ["Na", "2a", 0, 0, 0], ["Na", "4i", 0.3334, 0, 0.6633], ["Tl", "2c", 0, 0, 0.5], ["I", "4i", 0.1541, 0, 0.1117], ["I", "4i", 0.1718, 0, 0.5525], ["I", "4i", 0.4894, 0, 0.7567]], "relaxed_in": "r²SCAN+rVV10", "before_relaxation": {"source": "a calculated one from the Alexandria database", "space_group": "C2/m", "cell": {"a": 21.953, "b": 4.918, "c": 10.146, "beta": 105.15}, "sites": [["Cs", "4i", 0.3335, 0, 0.1707], ["Na", "2a", 0, 0, 0], ["Na", "4i", 0.3357, 0, 0.6649], ["Tl", "2c", 0, 0, 0.5], ["I", "4i", 0.1539, 0, 0.1086], ["I", "4i", 0.1708, 0, 0.5507], ["I", "4i", 0.4904, 0, 0.7558]]}}, "values": {"formation_energy_eV_per_atom": -1.41, "energy_above_hull_meV_per_atom": 47, "cohesive_energy_eV_per_atom": 2.75, "band_gap_eV": 3.65, "gap_is_direct": false, "least_direct_gap_eV": 3.74, "density_g_per_cm3": 4.37, "volume_Å3_per_atom": 41.19, "magnetic_order": "none", "formation_energy_with_spin_orbit_eV_per_atom": -1.385, "band_gap_with_spin_orbit_eV": 3.23, "least_direct_gap_with_spin_orbit_eV": 3.25, "dimensions_of_bonding": 3, "is_polar": false, "nearest_neighbours_Å": {"Na–I": 3.19, "Tl–I": 3.56, "Cs–I": 3.68}, "neighbours": {"Cs": "6 I (1 at 3.68, 2 at 3.70 and 3 at 3.75 Å) [CsI₆ octahedron, angles 79 to 100°]", "Na1": "6 I (2 at 3.19 and 4 at 3.37 Å) [NaI₆ octahedron, angles 84 to 96°]", "Na2": "6 I at 3.20 to 3.35 Å [NaI₆ octahedron, angles 84 to 96°]", "Tl": "6 I (4 at 3.56 and 2 at 3.59 Å) [TlI₆ octahedron, angles 80 to 100°]", "I1": "3 Na (1 at 3.19 and 2 at 3.24 Å) and 3 Cs at 3.75 Å", "I2": "3 Na (2 at 3.20 and 1 at 3.35 Å), 1 Tl at 3.59 Å and 2 Cs at 3.70 Å", "I3": "3 Na (1 at 3.23 and 2 at 3.37 Å), 2 Tl at 3.56 Å and 1 Cs at 3.68 Å"}, "lowest_mixture_of_other_formulas": [{"formula": "NaI", "space_group": "Fm-3m", "share_of_atoms": 0.5, "formation_energy_eV_per_atom": -1.472, "structure_is_from": "the Materials Project"}, {"formula": "CsI", "space_group": "Pm-3m", "share_of_atoms": 0.333, "formation_energy_eV_per_atom": -1.802, "structure_is_from": "the Materials Project"}, {"formula": "TlI", "space_group": "Cmcm", "share_of_atoms": 0.167, "formation_energy_eV_per_atom": -0.724, "structure_is_from": "the Materials Project"}], "energy_above_that_mixture_meV_per_atom": 47}, "notes_on_the_results": {"notes": ["Through its 6 I, Na1 shares edges with 6 Na and 2 Tl, and corners with 4 Tl. Through its 6 I, Na2 shares edges with 6 Na and 2 Tl, and a corner with 1 Tl. Through its 6 I, Tl shares edges with 6 Na and 2 Tl, and corners with 6 Na. That count leaves out Cs.", "No moments survive from a start with parallel spins.", "The band gap is indirect, from a point near k = (1, 0.14, −0.5) to the zone-boundary point k = (0.5, 0.5, 0). The least direct gap lies at the zone-boundary point k = (1, 0, −0.5). Here k is in the reciprocal axes of the conventional cell."], "on_the_method": {"known_error": "On compounds with a large volume per atom in our tests, it missed measured formation enthalpies by 0.06 eV per atom and volumes by 1.7% on average. Its competing phases and elements may have used any of our builds. Put on one zero, their energies agreed within 0.13 meV per atom in nine of ten, but about one magnetic run in fifty ended in another state."}}, "run_times": {"relaxation_and_ground_state": ["The learned potential PET-MAD, first guess at the structure, which DFT may not use (12 atoms): 10 s on 4 vCPUs (Intel Xeon).", "Our DFT code, r²SCAN+rVV10 single point, 2 runs (12 atoms): 15 s (15 k-points) and 34 s (24 k-points, spin-polarised) on 4 vCPUs (Intel Xeon).", "Our DFT code, r²SCAN+rVV10 relaxation, 2 runs (12 atoms): 11 s (24 k-points, 6 steps) and 19 s (96 k-points, 2 steps) on 16 vCPUs.", "Our DFT code, r²SCAN+rVV10 single point with band energies, 3 runs (12 atoms, 24 k-points): from 10 s (bands at 30 k-points) to 21 s (bands at 63 k-points) on 16 vCPUs, summing to 43 s.", "Our DFT code, r²SCAN+rVV10+SOC single point with band energies, 2 runs (12 atoms, 15 k-points): 9 s (with a search for the band edges over many further k-points) and 15 s (bands at 11 k-points) on 16 vCPUs.", "Together these used 30 vCPU-minutes."]}}